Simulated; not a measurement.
{"series": "dissociative adsorption, as the site changes (reaction: SiH₃Cl(g) → SiH₂Cl* + H*; crystal: Si; face: (001)-2×1; cover of the other sites: none; site's atoms: Ge and Ge)", "what_changes": "the site", "about": "These values are gathered from the members' own records, and the series may have further members that aren't given here. A pair of members is compared in the methods that have both. The methods disagree on it if two put it in opposite orders, each by more than any stated margin, and it's otherwise too close to tell if one is within that margin. Signs are counted likewise. A percentage is null where the mean size is within the margin. Agreement between methods doesn't show that they're right.", "quantities": [{"quantity": "the barrier from the lowest earlier minimum on the surface to the saddle, in eV", "methods_and_checks": ["Plane-wave PAW DFT on slabs in the DFT code, with no zero-point terms. A learned potential proposed the structures, r²SCAN+rVV10 converged them, and any other method is a single point on those. This sort of step missed our check against measurements. Against 3 measured activation energies of hydrides' and HCl's sticking on Si(001) and Ge(001), with zero-point terms added and the lowest of our mechanisms for each, r²SCAN+rVV10 was off by 0.33 eV on average (98% of their mean size), and too low in each. On the same structures the error was 0.26 eV (77%) in HSE06-D3(BJ), 0.21 eV (62%) in rev-vdW-DF2, 0.19 eV (57%) in RPBE. An apparent activation energy of sticking is only a rough measure of the saddle's energy from the gas. RPBE has no dispersion term, so can put a state that dispersion binds, as it does a large adsorbed molecule, far too high. The methods' agreement is therefore also counted without it."], "members": [{"member": "at neighbouring atoms of two dimers in one row (bare Ge and bare Ge)", "note": "Its own record lists a doubt.", "r²SCAN+rVV10": 0.54, "HSE06-D3(BJ)": 0.69, "rev-vdW-DF2": 0.61, "RPBE": 0.43}, {"member": "at the two atoms of one dimer (bare Ge and bare Ge)", "r²SCAN+rVV10": 0.48, "HSE06-D3(BJ)": 0.55, "rev-vdW-DF2": 0.62, "RPBE": 0.57}], "agreement": {"margin": 0.03, "all methods but RPBE": {"on_each_member's_sign": {"agree": 2, "disagree": 0}, "on_each_pair's_order": {"agree": 0, "disagree": 0, "too_close_to_tell": 1}}, "all methods": {"on_each_member's_sign": {"agree": 2, "disagree": 0}, "on_each_pair's_order": {"agree": 0, "disagree": 1}}, "HSE06-D3(BJ) against r²SCAN+rVV10": {"on_each_member's_sign": {"agree": 2, "disagree": 0}, "on_each_pair's_order": {"agree": 1, "disagree": 0}, "mean_difference": 0.11, "mean_absolute_difference_as_percent_of_the_mean_size": 21.6, "mean_absolute_difference_in_changes_between_members_as_percent_of_their_mean_size": 133.3}, "rev-vdW-DF2 against r²SCAN+rVV10": {"on_each_member's_sign": {"agree": 2, "disagree": 0}, "on_each_pair's_order": {"agree": 0, "disagree": 0, "too_close_to_tell": 1}, "mean_difference": 0.105, "mean_absolute_difference_as_percent_of_the_mean_size": 20.6, "mean_absolute_difference_in_changes_between_members_as_percent_of_their_mean_size": 116.7}, "RPBE against r²SCAN+rVV10": {"on_each_member's_sign": {"agree": 2, "disagree": 0}, "on_each_pair's_order": {"agree": 0, "disagree": 1}, "mean_difference": -0.01, "mean_absolute_difference_as_percent_of_the_mean_size": 19.6, "mean_absolute_difference_in_changes_between_members_as_percent_of_their_mean_size": 333.3}}}, {"quantity": "the largest rise on the whole way from the reactants to the products, any desorption included, in eV", "methods_and_checks": ["Plane-wave PAW DFT on slabs in the DFT code, with no zero-point terms. A learned potential proposed the structures, r²SCAN+rVV10 converged them, and any other method is a single point on those. This sort of step missed our check against measurements. Against 3 measured activation energies of hydrides' and HCl's sticking on Si(001) and Ge(001), with zero-point terms added and the lowest of our mechanisms for each, r²SCAN+rVV10 was off by 0.33 eV on average (98% of their mean size), and too low in each. On the same structures the error was 0.26 eV (77%) in HSE06-D3(BJ), 0.21 eV (62%) in rev-vdW-DF2, 0.19 eV (57%) in RPBE. An apparent activation energy of sticking is only a rough measure of the saddle's energy from the gas. RPBE has no dispersion term, so can put a state that dispersion binds, as it does a large adsorbed molecule, far too high. The methods' agreement is therefore also counted without it."], "members": [{"member": "at neighbouring atoms of two dimers in one row (bare Ge and bare Ge)", "note": "Its own record lists a doubt.", "r²SCAN+rVV10": 0.54, "HSE06-D3(BJ)": 0.69, "rev-vdW-DF2": 0.61, "RPBE": 0.63}, {"member": "at the two atoms of one dimer (bare Ge and bare Ge)", "r²SCAN+rVV10": 0.48, "HSE06-D3(BJ)": 0.55, "rev-vdW-DF2": 0.62, "RPBE": 0.63}], "agreement": {"margin": 0.03, "all methods but RPBE": {"on_each_member's_sign": {"agree": 2, "disagree": 0}, "on_each_pair's_order": {"agree": 0, "disagree": 0, "too_close_to_tell": 1}}, "all methods": {"on_each_member's_sign": {"agree": 2, "disagree": 0}, "on_each_pair's_order": {"agree": 0, "disagree": 0, "too_close_to_tell": 1}}, "HSE06-D3(BJ) against r²SCAN+rVV10": {"on_each_member's_sign": {"agree": 2, "disagree": 0}, "on_each_pair's_order": {"agree": 1, "disagree": 0}, "mean_difference": 0.11, "mean_absolute_difference_as_percent_of_the_mean_size": 21.6, "mean_absolute_difference_in_changes_between_members_as_percent_of_their_mean_size": 133.3}, "rev-vdW-DF2 against r²SCAN+rVV10": {"on_each_member's_sign": {"agree": 2, "disagree": 0}, "on_each_pair's_order": {"agree": 0, "disagree": 0, "too_close_to_tell": 1}, "mean_difference": 0.105, "mean_absolute_difference_as_percent_of_the_mean_size": 20.6, "mean_absolute_difference_in_changes_between_members_as_percent_of_their_mean_size": 116.7}, "RPBE against r²SCAN+rVV10": {"on_each_member's_sign": {"agree": 2, "disagree": 0}, "on_each_pair's_order": {"agree": 0, "disagree": 0, "too_close_to_tell": 1}, "mean_difference": 0.12, "mean_absolute_difference_as_percent_of_the_mean_size": 23.5, "mean_absolute_difference_in_changes_between_members_as_percent_of_their_mean_size": 100.0}}}, {"quantity": "the saddle's energy from the gas, in eV", "methods_and_checks": ["Plane-wave PAW DFT on slabs in the DFT code, with no zero-point terms. A learned potential proposed the structures, r²SCAN+rVV10 converged them, and any other method is a single point on those. This sort of step missed our check against measurements. Against 3 measured activation energies of hydrides' and HCl's sticking on Si(001) and Ge(001), with zero-point terms added and the lowest of our mechanisms for each, r²SCAN+rVV10 was off by 0.33 eV on average (98% of their mean size), and too low in each. On the same structures the error was 0.26 eV (77%) in HSE06-D3(BJ), 0.21 eV (62%) in rev-vdW-DF2, 0.19 eV (57%) in RPBE. An apparent activation energy of sticking is only a rough measure of the saddle's energy from the gas. RPBE has no dispersion term, so can put a state that dispersion binds, as it does a large adsorbed molecule, far too high. The methods' agreement is therefore also counted without it."], "members": [{"member": "at neighbouring atoms of two dimers in one row (bare Ge and bare Ge)", "note": "Its own record lists a doubt.", "r²SCAN+rVV10": 0.07, "HSE06-D3(BJ)": 0.03, "rev-vdW-DF2": 0.14, "RPBE": 0.63}, {"member": "at the two atoms of one dimer (bare Ge and bare Ge)", "r²SCAN+rVV10": 0.02, "HSE06-D3(BJ)": -0.01, "rev-vdW-DF2": 0.19, "RPBE": 0.63}], "agreement": {"margin": 0.03, "all methods but RPBE": {"on_each_member's_sign": {"agree": 0, "disagree": 0, "too_close_to_tell": 2}, "on_each_pair's_order": {"agree": 0, "disagree": 1}}, "all methods": {"on_each_member's_sign": {"agree": 0, "disagree": 0, "too_close_to_tell": 2}, "on_each_pair's_order": {"agree": 0, "disagree": 1}}, "HSE06-D3(BJ) against r²SCAN+rVV10": {"on_each_member's_sign": {"agree": 0, "disagree": 0, "too_close_to_tell": 2}, "on_each_pair's_order": {"agree": 1, "disagree": 0}, "mean_difference": -0.035, "mean_absolute_difference_as_percent_of_the_mean_size": 77.8, "mean_absolute_difference_in_changes_between_members_as_percent_of_their_mean_size": 20.0}, "rev-vdW-DF2 against r²SCAN+rVV10": {"on_each_member's_sign": {"agree": 1, "disagree": 0, "too_close_to_tell": 1}, "on_each_pair's_order": {"agree": 0, "disagree": 1}, "mean_difference": 0.12, "mean_absolute_difference_as_percent_of_the_mean_size": 266.7, "mean_absolute_difference_in_changes_between_members_as_percent_of_their_mean_size": 200.0}, "RPBE against r²SCAN+rVV10": {"on_each_member's_sign": {"agree": 1, "disagree": 0, "too_close_to_tell": 1}, "on_each_pair's_order": {"agree": 0, "disagree": 0, "too_close_to_tell": 1}, "mean_difference": 0.585, "mean_absolute_difference_as_percent_of_the_mean_size": 1300.0, "mean_absolute_difference_in_changes_between_members_as_percent_of_their_mean_size": 100.0}}}, {"quantity": "the adsorption energy, in eV", "methods_and_checks": ["Plane-wave PAW DFT on slabs in the DFT code, with no zero-point terms. A learned potential proposed the structures, r²SCAN+rVV10 converged them, and any other method is a single point on those. This sort of step missed our check against measurements. Against 3 measured activation energies of hydrides' and HCl's sticking on Si(001) and Ge(001), with zero-point terms added and the lowest of our mechanisms for each, r²SCAN+rVV10 was off by 0.33 eV on average (98% of their mean size), and too low in each. On the same structures the error was 0.26 eV (77%) in HSE06-D3(BJ), 0.21 eV (62%) in rev-vdW-DF2, 0.19 eV (57%) in RPBE. An apparent activation energy of sticking is only a rough measure of the saddle's energy from the gas. RPBE has no dispersion term, so can put a state that dispersion binds, as it does a large adsorbed molecule, far too high. The methods' agreement is therefore also counted without it."], "members": [{"member": "at neighbouring atoms of two dimers in one row (bare Ge and bare Ge)", "note": "Its own record lists a doubt.", "r²SCAN+rVV10": -0.47, "HSE06-D3(BJ)": -0.66, "rev-vdW-DF2": -0.47, "RPBE": 0.2}, {"member": "at the two atoms of one dimer (bare Ge and bare Ge)", "r²SCAN+rVV10": -0.46, "HSE06-D3(BJ)": -0.56, "rev-vdW-DF2": -0.43, "RPBE": 0.06}], "agreement": {"margin": 0.03, "all methods but RPBE": {"on_each_member's_sign": {"agree": 2, "disagree": 0}, "on_each_pair's_order": {"agree": 0, "disagree": 0, "too_close_to_tell": 1}}, "all methods": {"on_each_member's_sign": {"agree": 0, "disagree": 2}, "on_each_pair's_order": {"agree": 0, "disagree": 1}}, "HSE06-D3(BJ) against r²SCAN+rVV10": {"on_each_member's_sign": {"agree": 2, "disagree": 0}, "on_each_pair's_order": {"agree": 0, "disagree": 0, "too_close_to_tell": 1}, "mean_difference": -0.145, "mean_absolute_difference_as_percent_of_the_mean_size": 31.2, "mean_absolute_difference_in_changes_between_members_as_percent_of_their_mean_size": null}, "rev-vdW-DF2 against r²SCAN+rVV10": {"on_each_member's_sign": {"agree": 2, "disagree": 0}, "on_each_pair's_order": {"agree": 0, "disagree": 0, "too_close_to_tell": 1}, "mean_difference": 0.015, "mean_absolute_difference_as_percent_of_the_mean_size": 3.2, "mean_absolute_difference_in_changes_between_members_as_percent_of_their_mean_size": null}, "RPBE against r²SCAN+rVV10": {"on_each_member's_sign": {"agree": 0, "disagree": 2}, "on_each_pair's_order": {"agree": 0, "disagree": 0, "too_close_to_tell": 1}, "mean_difference": 0.595, "mean_absolute_difference_as_percent_of_the_mean_size": 128.0, "mean_absolute_difference_in_changes_between_members_as_percent_of_their_mean_size": null}}}, {"quantity": "the reaction energy, in eV", "methods_and_checks": ["Plane-wave PAW DFT on slabs in the DFT code, with no zero-point terms. A learned potential proposed the structures, r²SCAN+rVV10 converged them, and any other method is a single point on those. This sort of step missed our check against measurements. Against 3 measured activation energies of hydrides' and HCl's sticking on Si(001) and Ge(001), with zero-point terms added and the lowest of our mechanisms for each, r²SCAN+rVV10 was off by 0.33 eV on average (98% of their mean size), and too low in each. On the same structures the error was 0.26 eV (77%) in HSE06-D3(BJ), 0.21 eV (62%) in rev-vdW-DF2, 0.19 eV (57%) in RPBE. An apparent activation energy of sticking is only a rough measure of the saddle's energy from the gas. RPBE has no dispersion term, so can put a state that dispersion binds, as it does a large adsorbed molecule, far too high. The methods' agreement is therefore also counted without it."], "members": [{"member": "at neighbouring atoms of two dimers in one row (bare Ge and bare Ge)", "note": "Its own record lists a doubt.", "r²SCAN+rVV10": -1.65, "HSE06-D3(BJ)": -1.71, "rev-vdW-DF2": -1.16, "RPBE": -0.6}, {"member": "at the two atoms of one dimer (bare Ge and bare Ge)", "r²SCAN+rVV10": -1.72, "HSE06-D3(BJ)": -1.83, "rev-vdW-DF2": -1.41, "RPBE": -0.89}], "agreement": {"margin": 0.03, "all methods but RPBE": {"on_each_member's_sign": {"agree": 2, "disagree": 0}, "on_each_pair's_order": {"agree": 1, "disagree": 0}}, "all methods": {"on_each_member's_sign": {"agree": 2, "disagree": 0}, "on_each_pair's_order": {"agree": 1, "disagree": 0}}, "HSE06-D3(BJ) against r²SCAN+rVV10": {"on_each_member's_sign": {"agree": 2, "disagree": 0}, "on_each_pair's_order": {"agree": 1, "disagree": 0}, "mean_difference": -0.085, "mean_absolute_difference_as_percent_of_the_mean_size": 5.0, "mean_absolute_difference_in_changes_between_members_as_percent_of_their_mean_size": 71.4}, "rev-vdW-DF2 against r²SCAN+rVV10": {"on_each_member's_sign": {"agree": 2, "disagree": 0}, "on_each_pair's_order": {"agree": 1, "disagree": 0}, "mean_difference": 0.4, "mean_absolute_difference_as_percent_of_the_mean_size": 23.7, "mean_absolute_difference_in_changes_between_members_as_percent_of_their_mean_size": 257.1}, "RPBE against r²SCAN+rVV10": {"on_each_member's_sign": {"agree": 2, "disagree": 0}, "on_each_pair's_order": {"agree": 1, "disagree": 0}, "mean_difference": 0.94, "mean_absolute_difference_as_percent_of_the_mean_size": 55.8, "mean_absolute_difference_in_changes_between_members_as_percent_of_their_mean_size": 314.3}}}]}